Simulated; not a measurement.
{"formula": "KInCr2O8", "space_group": "R-3", "property": "Bader charges", "method": {"name": "r²SCAN, with Bader's analysis of the density", "program": "our DFT code", "known_error": "In our tests on over 100 crystals, our DFT code's and VASP's mean charges of an element differed by 0.01 e in the median, and by about 0.3 e at most, in perchlorates, where our DFT code's match a calculation with all the electrons."}, "notes": ["Sites are numbered by element in the order of the structure's list, and are given only where an element's atoms differ by 0.05 e or more.", "A Bader charge is not an oxidation state: in a salt it's usually smaller, and in an alloy it also counts how the atoms share the space.", "Our own script averages the atoms' charges, and gives any maximum of the density on a bond between two like atoms of a non-metal or metalloid to those atoms.", "The remaining notes are on the crystal's structure and ground state.", "In a chromate or an alkali metal's vanadate, the gap in r²SCAN can be too wide, as four were by 15 to 23% in our tests."], "values": {"mean_charges_e": {"K": 0.9, "In": 2.1, "Cr": 2.2, "O": -0.92}, "charges_of_unlike_sites_e": {"O1": -0.8, "O2": -0.97}, "mean_basin_volumes_Å3": {"K": 19.6, "In": 11.4, "Cr": 7.2, "O": 15.8}}, "structure": {"cell": {"a": 5.174, "c": 22.244}, "sites": [["K", "3a", 0, 0, 0], ["In", "3b", 0, 0, 0.5], ["Cr", "6c", 0, 0, 0.2467], ["O", "6c", 0, 0, 0.3185], ["O", "18f", 0.0202, 0.3728, 0.89]], "relaxed_in": "r²SCAN", "starting_structure": "a calculated one from the Alexandria database"}, "ground_state": {"method": "r²SCAN", "program": "our DFT code", "energy_above_hull_meV_per_atom": 0, "magnetic_order": "none"}, "run_times": {"this_property": ["Our DFT code, r²SCAN single point with Bader charges (12 atoms, 196 k-points): 19 s on 4 vCPUs (Intel Xeon)."]}}